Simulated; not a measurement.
{"material": "amorphous SiO₂/largely crystalline HfO₂ with an oxide layer of 75% Ga and 25% W", "family": "dipole layers between amorphous silica and largely crystalline hafnia", "design": {"dopant": "W", "codopant": "Ga", "share": 75}, "added_cations_1e14_per_cm2": {"Ga": 5.44, "W": 1.81}, "method": "Learned potentials made this structure. NEP89 quenched the two films, and PET-MAD relaxed them, and then, with every mass set to 25 u, melted the middle of the stack at 5000 K, held it at 3200 K for 4.5 ps, cooled it to 1400 K in 9 ps and then to 100 K, and relaxed it. r²SCAN at 500 eV (PAW, Γ point, dipole correction) then relaxed it for up to 12 steps, towards 0.12 eV/Å. Atoms tagged 0 stayed where the potentials put them, and those tagged 2 moved as one body. The undoped stacks' and crystalline oxides' values were calculated beforehand in the DFT code, with the same PAW files. A threshold shift is the vacuum step of a blank, which is the same stack with a layer of HfO₂, less this stack's.", "check_against_measurements": "This method missed its check: for six elements, differences between mean shifts were 0.32 V off, where 0.25 was allowed and predicting no change gives 0.44. That supports a large change's direction, and not its size. The other quantities are unchecked. No measured shift was compared for Ga. No measured shift was compared for W.", "limits": "There is no silicon channel, gate metal or fixed charge, and the layer was put at the interface by hand. The potentials have no explicit long-range electrostatics. PET-MAD's energies favour large dipoles more than r²SCAN's do, so it probably exaggerates differences between layers. The slab's free faces can set its gap. The melt's height is fixed by an assumed volume for each oxide, which the added thickness mostly repeats.", "note": "This is one small glass. Its step scatters from glass to glass by 0.6 to 1.2 V, depending on the layer, so only the mean of many is a prediction. A state's shares are as the DFT code divides it among the atoms, and another division would give other shares.", "zero_of_the_shifts": "The blank only adds HfO₂ to HfO₂, which should shift nothing, yet its vacuum step lies 0.26 ± 0.05 V from that of the stack with no layer, for an unknown cause. So the zero of these shifts is unsure by about that much, and those from the blank were mostly more negative than the measured ones.", "threshold_shift_of_all_cells_V": {"mean": 0.185, "standard_error": 0.071, "cells": 127, "mean_from_the_stack_with_no_layer": 0.453}, "r2SCAN": {"vacuum_step_hafnia_less_silica_eV": -2.411, "slab_gap_eV": 3.096, "highest_filled_state_shares": {"Si": 0.02, "O": 0.95, "Hf": 0.0, "W": 0.0, "Ga": 0.03}, "lowest_empty_state_shares": {"Si": 0.01, "O": 0.39, "Hf": 0.05, "W": 0.53, "Ga": 0.03}, "threshold_shift_V": 0.717, "largest_force_left_eV_per_angstrom": 0.427, "dopants": {"Ga": {"effective_coordination_number": 3.84, "oxygen_bond_angstrom": 1.83, "share_of_its_oxygens_on_Si": 0.6, "share_of_its_oxygens_on_Hf": 0.2}, "W": {"effective_coordination_number": 4.62, "oxygen_bond_angstrom": 1.831, "share_of_its_oxygens_on_Si": 0.3, "share_of_its_oxygens_on_Hf": 0.4}}, "Si_O_Si_bridges": 37, "oxygens_on_one_Si": 22, "O_O_bonds": 0}, "structure_from_the_learned_potentials": {"cell_angstrom": [10.5, 10.5, 29.0], "elements": "Si O O O O O Si O O O O O Si Si O Si O O O Si O O O Si O Si Si Si O O Si Si O Si Si Si O O O Si Si O Si O O Si O O O O O Si O Si O O O O Si O Si O Si O O O O O O O O O O O O O O O Hf Hf O O O O O Hf Hf Hf Hf O O O O O O O Hf O Hf Hf O Hf O Hf Hf O O O O O Hf O O O O O O Hf O O O Hf O O Hf Hf O Hf O O Hf O Hf Hf O Hf O O O O O O Hf Hf W Ga Ga O O Ga O O W O O Ga Ga O O O O O O Ga O O O", "tags": "11011111001111111000010010000111011000100000100000101010101000101110011111122212122121211121221121222221222111211212211212111112221221221112221111111111111111111111111", "positions_angstrom": [[0.332, 3.817, 10.419], [3.874, 3.414, 17.954], [5.498, 1.942, 7.737], [4.43, 5.245, 12.481], [8.222, 1.585, 12.078], [2.501, 6.085, 10.774], [1.954, 6.078, 9.264], [2.154, 3.568, 14.087], [8.62, 5.064, 6.638], [3.021, 6.167, 7.944], [3.103, 1.803, 12.369], [7.349, 5.954, 11.746], [3.729, 6.531, 11.78], [6.886, 2.063, 12.818], [3.276, 7.61, 12.936], [9.768, 8.301, 12.284], [6.705, 1.05, 14.122], [2.45, 4.68, 5.735], [6.457, 4.384, 7.966], [3.416, 8.642, 6.198], [3.221, 0.674, 7.377], [8.248, 5.927, 9.183], [1.993, 8.897, 6.994], [6.089, 3.212, 6.915], [8.879, 3.498, 18.332], [8.752, 9.887, 7.26], [2.376, 6.126, 6.429], [6.188, 8.374, 7.749], [5.011, 3.895, 5.912], [3.835, 1.623, 9.845], [5.08, 3.406, 16.793], [4.21, 1.229, 11.367], [9.232, 0.253, 5.96], [8.61, 5.881, 10.768], [1.583, 3.588, 15.611], [0.744, 7.982, 7.521], [3.233, 3.182, 7.73], [9.786, 8.64, 7.432], [1.033, 7.417, 9.024], [7.53, 5.58, 7.753], [8.826, 3.444, 6.539], [0.48, 1.343, 7.577], [0.002, 1.269, 6.018], [3.533, 9.895, 5.168], [5.111, 2.093, 15.913], [3.462, 3.5, 6.131], [7.404, 2.807, 6.067], [4.726, 8.61, 7.132], [8.807, 0.345, 8.579], [3.287, 2.171, 5.224], [8.559, 8.455, 13.284], [3.953, 1.818, 8.279], [1.426, 3.61, 11.558], [2.821, 0.724, 5.771], [1.013, 4.692, 9.221], [9.991, 2.781, 5.611], [5.666, 1.761, 11.772], [9.069, 2.975, 8.081], [6.345, 5.88, 16.075], [6.768, 6.92, 7.331], [9.789, 1.638, 8.638], [0.836, 6.633, 6.591], [1.805, 2.665, 12.81], [7.237, 9.408, 7.086], [2.41, 10.032, 13.735], [10.382, 2.143, 10.103], [9.485, 4.503, 10.957], [3.229, 7.18, 5.517], [1.272, 0.677, 5.257], [9.593, 7.134, 11.188], [6.326, 6.585, 14.577], [4.738, 7.191, 10.725], [6.321, 3.434, 17.918], [0.95, 5.345, 19.982], [1.242, 3.552, 18.359], [10.057, 5.288, 23.783], [2.0, 5.294, 23.822], [7.568, 3.546, 22.014], [2.215, 1.786, 18.352], [0.852, 0.038, 23.403], [8.523, 10.367, 18.453], [10.095, 3.538, 21.825], [2.001, 8.787, 23.822], [5.141, 4.765, 15.944], [4.802, 5.3, 23.764], [10.18, 0.099, 19.711], [3.433, 8.793, 22.287], [10.328, 3.55, 19.782], [2.252, 5.337, 18.326], [3.702, 8.743, 20.065], [4.803, 1.799, 23.765], [0.937, 8.965, 19.609], [10.094, 7.04, 21.826], [4.843, 7.045, 21.805], [1.069, 6.978, 18.107], [6.17, 1.707, 19.832], [8.685, 5.296, 22.31], [8.976, 5.315, 20.149], [8.685, 1.796, 22.31], [0.853, 7.04, 23.404], [7.57, 7.048, 22.014], [6.093, 0.048, 23.397], [4.802, 8.797, 23.761], [2.394, 8.608, 18.288], [0.854, 3.539, 23.404], [2.314, 0.04, 22.004], [4.842, 3.543, 21.809], [0.432, 0.717, 17.789], [1.942, 8.628, 16.153], [3.7, 5.199, 20.029], [6.095, 3.547, 23.397], [6.006, 0.389, 17.622], [3.603, 7.001, 18.142], [7.242, 5.298, 23.827], [3.666, 1.823, 20.052], [2.317, 3.543, 22.007], [10.058, 8.796, 23.782], [10.158, 1.507, 16.077], [3.312, 10.481, 18.186], [2.004, 1.789, 23.822], [6.127, 8.751, 19.425], [6.095, 7.047, 23.394], [8.706, 7.142, 18.336], [7.783, 5.226, 16.345], [5.033, 6.949, 19.542], [7.775, 5.265, 18.359], [6.129, 6.602, 17.567], [3.434, 1.792, 22.29], [7.245, 1.799, 23.832], [7.566, 0.049, 22.015], [5.062, 3.499, 19.741], [7.242, 8.799, 23.828], [3.433, 5.295, 22.29], [4.89, 0.045, 19.544], [2.314, 7.043, 22.003], [8.684, 8.798, 22.308], [9.007, 8.755, 20.285], [8.909, 1.788, 20.158], [2.123, 4.9, 16.356], [4.841, 0.046, 21.809], [10.062, 1.79, 23.778], [10.093, 0.036, 21.823], [10.283, 7.036, 19.715], [7.683, 1.755, 18.4], [1.214, 9.093, 14.596], [6.174, 5.163, 12.866], [7.012, 8.244, 14.076], [5.886, 8.876, 12.769], [7.072, 9.323, 15.617], [9.864, 0.956, 11.966], [8.218, 1.513, 16.413], [6.816, 3.562, 13.359], [6.04, 0.352, 15.695], [10.458, 3.375, 15.587], [0.965, 1.703, 20.012], [5.535, 8.757, 10.886], [4.086, 9.226, 13.22], [1.968, 2.106, 16.285], [6.242, 5.26, 19.78], [4.186, 10.089, 11.45], [0.531, 1.704, 13.121], [4.628, 10.02, 15.022], [0.485, 7.889, 13.435], [7.834, 8.712, 18.802], [10.215, 9.719, 11.643], [10.431, 10.245, 15.01], [6.313, 8.859, 9.296]]}, "structure_after_r2SCAN": {"cell_angstrom": [10.5, 10.5, 29.0], "elements": "Si O O O O O Si O O O O O Si Si O Si O O O Si O O O Si O Si Si Si O O Si Si O Si Si Si O O O Si Si O Si O O Si O O O O O Si O Si O O O O Si O Si O Si O O O O O O O O O O O O O O O Hf Hf O O O O O Hf Hf Hf Hf O O O O O O O Hf O Hf Hf O Hf O Hf Hf O O O O O Hf O O O O O O Hf O O O Hf O O Hf Hf O Hf O O Hf O Hf Hf O Hf O O O O O O Hf Hf W Ga Ga O O Ga O O W O O Ga Ga O O O O O O Ga O O O", "tags": "11011111001111111000010010000111011000100000100000101010101000101110011111122212122121211121221121222221222111211212211212111112221221221112221111111111111111111111111", "positions_angstrom": [[0.431, 3.759, 10.369], [3.72, 2.935, 17.658], [5.498, 1.942, 7.737], [4.384, 5.025, 12.301], [8.439, 1.7, 12.269], [2.43, 6.021, 10.74], [1.924, 6.051, 9.221], [2.125, 3.29, 13.906], [8.62, 5.064, 6.638], [3.021, 6.167, 7.944], [3.468, 1.762, 12.347], [7.37, 5.686, 11.728], [3.723, 6.361, 11.677], [6.938, 1.851, 12.73], [3.343, 7.419, 12.869], [9.692, 8.183, 12.163], [6.669, 0.668, 13.872], [2.45, 4.68, 5.735], [6.457, 4.384, 7.966], [3.416, 8.642, 6.198], [3.221, 0.674, 7.377], [8.261, 5.811, 9.18], [1.993, 8.897, 6.994], [6.089, 3.212, 6.915], [8.779, 2.912, 17.976], [8.752, 9.887, 7.26], [2.376, 6.126, 6.429], [6.188, 8.374, 7.749], [5.011, 3.895, 5.912], [3.872, 1.51, 9.824], [4.936, 2.956, 16.517], [4.408, 1.056, 11.272], [9.232, 0.253, 5.96], [8.628, 5.718, 10.746], [1.408, 3.196, 15.335], [0.744, 7.982, 7.521], [3.233, 3.182, 7.73], [9.786, 8.64, 7.432], [1.023, 7.406, 9.02], [7.53, 5.58, 7.753], [8.826, 3.444, 6.539], [0.48, 1.343, 7.577], [0.002, 1.269, 6.018], [3.533, 9.895, 5.168], [5.031, 1.642, 15.652], [3.462, 3.5, 6.131], [7.404, 2.807, 6.067], [4.726, 8.61, 7.132], [8.807, 0.345, 8.579], [3.287, 2.171, 5.224], [8.69, 8.013, 13.378], [3.953, 1.818, 8.279], [1.648, 3.444, 11.354], [2.821, 0.724, 5.771], [0.998, 4.657, 9.134], [9.991, 2.781, 5.611], [5.941, 1.469, 11.505], [9.069, 2.975, 8.081], [6.197, 5.427, 15.835], [6.768, 6.92, 7.331], [9.789, 1.638, 8.638], [0.836, 6.633, 6.591], [2.022, 2.436, 12.563], [7.237, 9.408, 7.086], [2.521, 9.923, 13.709], [10.383, 2.103, 10.086], [9.617, 4.429, 10.993], [3.229, 7.18, 5.517], [1.272, 0.677, 5.257], [9.53, 7.036, 11.068], [6.238, 6.224, 14.4], [4.728, 7.007, 10.599], [6.164, 2.958, 17.675], [0.754, 4.853, 19.718], [1.109, 3.052, 18.142], [9.868, 4.755, 23.492], [1.811, 4.76, 23.531], [7.379, 3.012, 21.723], [2.035, 1.274, 18.075], [0.663, -0.495, 23.112], [8.341, 9.869, 18.184], [9.905, 3.004, 21.534], [1.812, 8.254, 23.531], [4.975, 4.338, 15.703], [4.612, 4.766, 23.473], [10.012, -0.418, 19.425], [3.243, 8.259, 21.996], [10.168, 3.028, 19.507], [2.079, 4.855, 18.086], [3.529, 8.226, 19.78], [4.614, 1.266, 23.474], [0.754, 8.46, 19.327], [9.905, 6.506, 21.535], [4.654, 6.511, 21.514], [0.899, 6.491, 17.84], [5.984, 1.228, 19.628], [8.496, 4.762, 22.019], [8.791, 4.75, 19.845], [8.495, 1.262, 22.018], [0.663, 6.507, 23.113], [7.381, 6.514, 21.723], [5.904, -0.486, 23.106], [4.612, 8.264, 23.47], [2.213, 8.107, 17.991], [0.664, 3.006, 23.113], [2.125, -0.494, 21.713], [4.653, 3.01, 21.518], [0.234, 0.267, 17.528], [1.704, 8.336, 15.922], [3.521, 4.688, 19.761], [5.905, 3.013, 23.106], [5.832, -0.053, 17.436], [3.44, 6.508, 17.856], [7.052, 4.764, 23.536], [3.476, 1.324, 19.756], [2.127, 3.01, 21.716], [9.868, 8.263, 23.49], [9.902, 1.249, 15.939], [3.131, 9.979, 17.917], [1.814, 1.256, 23.531], [5.96, 8.251, 19.137], [5.905, 6.514, 23.103], [8.525, 6.607, 18.065], [7.61, 4.71, 16.091], [4.867, 6.457, 19.258], [7.604, 4.716, 18.09], [5.987, 6.123, 17.332], [3.244, 1.259, 21.999], [7.055, 1.266, 23.541], [7.377, -0.484, 21.724], [4.869, 3.004, 19.464], [7.052, 8.265, 23.537], [3.243, 4.761, 21.998], [4.706, -0.461, 19.261], [2.124, 6.509, 21.711], [8.495, 8.265, 22.017], [8.811, 8.233, 19.985], [8.729, 1.276, 19.889], [1.9, 4.475, 16.153], [4.652, -0.488, 21.517], [9.872, 1.256, 23.487], [9.903, -0.497, 21.532], [10.105, 6.541, 19.422], [7.465, 1.234, 18.209], [1.178, 9.042, 14.368], [6.106, 4.896, 12.742], [7.04, 7.863, 13.959], [5.97, 8.568, 12.662], [7.111, 8.925, 15.511], [9.906, 0.894, 11.787], [7.905, 1.023, 16.164], [6.584, 3.274, 13.336], [6.114, -0.011, 15.504], [10.285, 2.998, 15.207], [0.795, 1.176, 19.757], [5.559, 8.544, 10.827], [4.162, 9.008, 13.139], [1.714, 1.708, 16.031], [6.065, 4.755, 19.513], [4.277, 9.928, 11.417], [0.88, 1.32, 12.656], [4.714, 9.581, 14.875], [0.619, 7.932, 13.054], [7.657, 8.196, 18.471], [9.818, 9.634, 11.498], [10.355, 10.201, 14.699], [6.351, 8.816, 9.291]]}, "run_times": ["melt and quench of 2 cells with the learned potential PET-MAD, 64 runs (167 atoms): 2,090 to 6,713 s each on 4 vCPUs (AMD EPYC, Intel Xeon).", "r²SCAN relaxation, 127 runs (167 atoms): 114 to 1,337 s each on 16 vCPUs (AMD EPYC, Intel Xeon).", "HSE06 single point, 4 runs (167 atoms): 432 to 1,443 s each on 16 vCPUs (AMD EPYC, Intel Xeon)."]}